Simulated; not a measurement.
{"series": "Loss of CO from Fe(CO)3Z (Z neutral) as a neutral molecule, in the gas", "what_changes": "the ligand Z, which stays", "about": "These values are gathered from the members' own records, and the series may have further members that aren't given here. A pair of members is compared in the methods that have both. The methods disagree on it if two put it in opposite orders, each by more than any stated margin, and it's otherwise too close to tell if one is within that margin. Signs are counted likewise. A percentage is null where the mean size is within the margin. Agreement between methods doesn't show that they're right.", "quantities": [{"quantity": "the reaction's enthalpy at 298 K, in kJ/mol", "methods_and_checks": ["Single points, in Gaussian bases, on PBE0-D3(BJ) structures, with shared vibrational and spin–orbit terms. CCSD(T) is in a triple-zeta basis, with MP2's correction to quadruple zeta. A member may never have been made. The check that follows covers only the members that are marked as within it. On 25 measured binding enthalpies of neutral ligands (mostly CO on transition metals, and amines and ethers on group 13), ωB97M-V is off by a mean of 13 kJ/mol (12%), and misses the marks that were set beforehand."], "members": [{"member": "Fe(cod)(CO)3 (Z = cod, 1,5-cyclooctadiene)", "note": "It's within the check. ωB97M-V's reaction energy is 46 kJ/mol below CCSD(T)'s 157 (both electronic), so the main value is unsure. Its own record has more doubts.", "ωB97M-V": 98.6, "PBE0-D3(BJ)": 120.5, "r²SCAN-D4": 166.2, "ωB97M(2)": 276.3, "CCSD(T)": 145.1}, {"member": "Fe(chd)(CO)3 (Z = chd, 1,3-cyclohexadiene)", "note": "It's within the check. The methods disagree on the spin of Fe(chd)(CO)2: the triplet is lower in PBE0-D3(BJ). Every value is for the singlet. CCSD(T) is unsure for Fe(chd)(CO)3, whose T1 diagnostic is 0.047. CCSD(T) is unsure for Fe(chd)(CO)2, whose T1 diagnostic is 0.060.", "ωB97M-V": 172.1, "PBE0-D3(BJ)": 199.2, "r²SCAN-D4": 216.0, "ωB97M(2)": 234.5, "CCSD(T)": 184.5}, {"member": "Fe(C4H6)(CO)3 (Z = C4H6, butadiene)", "note": "It's within the check. ωB97M-V's reaction energy is 52 kJ/mol below CCSD(T)'s 216 (both electronic), so the main value is unsure. The methods disagree on the spin of Fe(C4H6)(CO)2: the singlet is lower in r²SCAN-D4 and ωB97M(2). Every value is for the triplet. CCSD(T) is unsure for Fe(C4H6)(CO)3, whose T1 diagnostic is 0.051. CCSD(T) is unsure for Fe(C4H6)(CO)2, whose T1 diagnostic is 0.055. Its own record has more doubts.", "ωB97M-V": 150.6, "PBE0-D3(BJ)": 174.0, "r²SCAN-D4": 216.8, "ωB97M(2)": 325.1, "CCSD(T)": 202.8}, {"member": "Fe(dmbd)(CO)3 (Z = dmbd, 2,3-dimethylbutadiene)", "note": "It's within the check. ωB97M-V's reaction energy is 51 kJ/mol below CCSD(T)'s 223 (both electronic), so the main value is unsure. The methods disagree on the spin of Fe(dmbd)(CO)2: the singlet is lower in r²SCAN-D4 and ωB97M(2). Every value is for the triplet. CCSD(T) is unsure for Fe(dmbd)(CO)3, whose T1 diagnostic is 0.047. CCSD(T) is unsure for Fe(dmbd)(CO)2, whose T1 diagnostic is 0.051. Its own record has more doubts.", "ωB97M-V": 159.0, "PBE0-D3(BJ)": 182.5, "r²SCAN-D4": 224.2, "ωB97M(2)": 333.9, "CCSD(T)": 210.3}, {"member": "Fe(CO)4 (Z = CO, carbonyl)", "note": "It's within the check. ωB97M-V's reaction energy is 34 kJ/mol below CCSD(T)'s 165 (both electronic), so the main value is unsure. The methods disagree on the spin of Fe(CO)4: the singlet is lower in ωB97M(2). Every value is for the triplet. CCSD(T) is unsure for Fe(CO)4, whose T1 diagnostic is 0.046. CCSD(T) is unsure for Fe(CO)3, whose T1 diagnostic is 0.051.", "ωB97M-V": 123.8, "PBE0-D3(BJ)": 141.5, "r²SCAN-D4": 164.9, "ωB97M(2)": 193.3, "CCSD(T)": 157.9}], "agreement": {"margin": 4.0, "all methods": {"on_each_member's_sign": {"agree": 5, "disagree": 0}, "on_each_pair's_order": {"agree": 6, "disagree": 4}}, "PBE0-D3(BJ) against ωB97M-V": {"on_each_member's_sign": {"agree": 5, "disagree": 0}, "on_each_pair's_order": {"agree": 10, "disagree": 0}, "mean_difference": 22.7, "mean_absolute_difference_as_percent_of_the_mean_size": 16.1, "mean_absolute_difference_in_changes_between_members_as_percent_of_their_mean_size": 11.2}, "r²SCAN-D4 against ωB97M-V": {"on_each_member's_sign": {"agree": 5, "disagree": 0}, "on_each_pair's_order": {"agree": 7, "disagree": 1, "too_close_to_tell": 2}, "mean_difference": 56.8, "mean_absolute_difference_as_percent_of_the_mean_size": 40.3, "mean_absolute_difference_in_changes_between_members_as_percent_of_their_mean_size": 41.3}, "ωB97M(2) against ωB97M-V": {"on_each_member's_sign": {"agree": 5, "disagree": 0}, "on_each_pair's_order": {"agree": 6, "disagree": 4}, "mean_difference": 132.0, "mean_absolute_difference_as_percent_of_the_mean_size": 93.6, "mean_absolute_difference_in_changes_between_members_as_percent_of_their_mean_size": 184.4}, "CCSD(T) against ωB97M-V": {"on_each_member's_sign": {"agree": 5, "disagree": 0}, "on_each_pair's_order": {"agree": 8, "disagree": 2}, "mean_difference": 39.3, "mean_absolute_difference_as_percent_of_the_mean_size": 27.9, "mean_absolute_difference_in_changes_between_members_as_percent_of_their_mean_size": 53.1}}}, {"quantity": "the length of the bond that breaks, in Å", "methods_and_checks": ["Relaxed in PBE0-D3(BJ), in the DFT code. On 33 measured gas-phase bond lengths, PBE0-D3(BJ) is off by a mean of 0.009 Å (0.5%), and passes the marks that were set beforehand."], "members": [{"member": "Fe(cod)(CO)3 (Z = cod, 1,5-cyclooctadiene)", "PBE0-D3(BJ)": 1.761}, {"member": "Fe(chd)(CO)3 (Z = chd, 1,3-cyclohexadiene)", "PBE0-D3(BJ)": 1.771}, {"member": "Fe(C4H6)(CO)3 (Z = C4H6, butadiene)", "PBE0-D3(BJ)": 1.772}, {"member": "Fe(dmbd)(CO)3 (Z = dmbd, 2,3-dimethylbutadiene)", "PBE0-D3(BJ)": 1.769}, {"member": "Fe(CO)4 (Z = CO, carbonyl)", "PBE0-D3(BJ)": 1.844}]}]}